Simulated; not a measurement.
{"formula": "PbSc2NpO8", "space_group": "Cmmm", "property": "magnetic ground state among collinear orders", "method": {"name": "r²SCAN", "program": "dft", "known_error": "On compounds of Ce, Yb and the actinides in our tests, it told rightly whether a magnet has a net moment or is an antiferromagnet in 29 of 41, and gave moments to 30 of 43 that have no magnetic order."}, "notes": ["The moments are spins alone, and a site's is that within a sphere whose radius is about 0.4 of its atom's shortest bond.", "A label such as O2 counts that element's sites, in the structure's order.", "The values with spin–orbit coupling rest on a further run, with no atom moved and the spins started along c. All the others leave it out. A small change in an actinide's spin doesn't show that the coupling matters little.", "A partly filled 5f shell has several states in r²SCAN, and a calculation can end in one that is up to 0.1 eV per atom above the lowest, with another gap and another ranking of the magnetic orders.", "The moments on neptunium are the spins alone, without the orbital moment, which opposes the spin and is usually as large or larger. The real moments on neptunium, and their order, may be quite different, or they may vanish.", "r²SCAN puts the filled 5f levels of neptunium too high and the empty ones too low, so the real gap may be much wider than r²SCAN's, as it was by 1.5 to 2 eV in our tests of three dioxides."], "caution": "Some of these results are doubtful; see the notes after them.", "values": {"magnetic_order": "antiferromagnetic", "kind_of_order_is_decided_in_this_method": true, "net_moment_μB_per_formula_unit": 0.0, "site_moments_μB": {"Np": [1.01, -1.01], "O2": [0.04, -0.04], "O3": [0.04, -0.04]}, "with_spin_orbit": {"sizes_of_spin_moments_μB": {"Np": 0.93}}, "without_it_on_the_same_k_points": {"sizes_of_spin_moments_μB": {"Np": 1.01}}, "list_of_orders": [{"order": "the ground state's order (spins opposed in half of the Np–Np pairs at 4.85 Å and none at 6.67 Å)", "energy_meV_per_magnetic_atom": -1.2}, {"order": "spins opposed in half of the Np–Np pairs at 4.85 Å and all at 6.67 Å", "energy_meV_per_magnetic_atom": -1.1}, {"order": "spins opposed in all of the Np–Np pairs at 4.85 Å and all at 6.67 Å", "energy_meV_per_magnetic_atom": -0.1}, {"order": "spins opposed in none of the Np–Np pairs at 4.85 Å and all at 6.67 Å", "energy_meV_per_magnetic_atom": 0.0}, {"order": "parallel spins", "energy_meV_per_magnetic_atom": 0}]}, "structure": {"cell": {"a": 6.728, "b": 6.979, "c": 6.669}, "sites": [["Pb", "2a", 0, 0, 0], ["Sc", "4l", 0, 0.5, 0.2457], ["Np", "2d", 0, 0, 0.5], ["O", "4g", 0.3078, 0, 0], ["O", "4h", 0.3004, 0, 0.5], ["O", "8n", 0, 0.1986, 0.2644]], "relaxed_in": "r²SCAN", "starting_structure": "a calculated one from the Alexandria database"}, "ground_state": {"method": "r²SCAN", "program": "dft", "energy_above_hull_meV_per_atom": 41}, "notes_on_the_results": {"notes": ["By their coarse meshes of k-points, the list's energies can be several meV off.", "Spins are opposed in half of the Np–Np pairs at 4.85 Å and in none at 6.67 Å. The spins form alternating (110) layers, 4.8 Å apart.", "This is the lowest state found from seven collinear starts. The list's distances and energies, per Np, are from rougher runs with fewer k-points, on the structure relaxed from parallel spins. With the full k-points, and relaxed only where that promised a gain, this state lies 1.2 meV per Np below parallel spins. Relaxing this order promised next to no gain, so its structure is the one to which the parallel start relaxed. The list leaves out further states, from +0.2 up."]}}